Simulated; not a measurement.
{"stack_from_the_bottom_up": "Cu(111) | Ru(0001), with about 50% of the two first planes' atoms exchanged", "subject": "The electrical resistance and the adhesion of a join of two conductors whose first planes are mixed, as at the floor of a via in a chip's wiring.", "series": ["Joins of Cu(111) and Ru(0001) (what changes is the share of the two first planes' atoms that have changed places)"], "method": {"structure": "Plane-wave PAW r²SCAN in our DFT code, at 0 K, with a smooth cutoff centred on 450 eV and no spin–orbit coupling. The slab has 125 atoms and 74 Å², with vacuum beyond it and a dipole correction. Its crystals share one plane lattice, at which each bulk was relaxed along the normal. Each lead's outer planes keep that bulk's spacing, and the upper ones move as one block. The rest was relaxed with 12 k-points in the plane and 0.2 eV of Gaussian smearing, without spin.", "search": "The learned potentials PET-MAD-XS and PET-MAD proposed forms, in 360 relaxations and short anneals. Those varied each crystal's translation and twin, and the number of each lead's atoms at its face (by whole formula units), which come from or go to its bulk. 2 of 2 independent searches ended within 0.01 J/m² of PET-MAD's lowest. r²SCAN relaxed 5 forms, and in the lowest 6 pairs of atoms were exchanged at random between the two first planes, of 13 and 12 atoms. That was done three times, and the lowest after relaxation is given. The mixing is imposed, and needn't be stable. The faces, their orientation and the repeat were chosen.", "resistance": "Landauer transmission at zero bias between two semi-infinite perfect crystals, from plane-wave PAW DFT in our DFT code, in r²SCAN, PBEsol and LAK (the meta-GGA of Lebeda, Aschebrock and Kümmel), all on one structure. The junction's potential comes from a slab of 262 atoms, with about 15 Å or more of each crystal, k-points that span 38 Å or more, a Gaussian smearing of 0.1 eV and no search for lower electronic states. Each crystal's potential comes from a bulk run of its own. The plane waves fade out smoothly around 450 eV in r²SCAN, 360 eV in PBEsol and 570 eV in LAK. The conductance per area, G, is averaged over the electrons' energies at 300 K, with the atoms at rest, and is summed over 74 inequivalent k-points in r²SCAN, on a fixed mesh of 12×12. With G₁ and G₂ the perfect crystals' ballistic conductances, the specific resistance is 1/G − (1/G₁ + 1/G₂)/2, a formula that takes the arriving electrons' directions to be randomised. 1 fΩ m² is 10⁻¹⁵ Ω m².", "adhesion": "The work of adhesion parts two materials. A bare lead is left with a perfect, pure face, for which any atoms come from or go to its bulk. So it includes the energy of unmixing. Each half keeps the stack's plane lattice, and was shaken and relaxed by r²SCAN, with no search for reconstructions. The energies are single points with 24 k-points and 0.15 eV of smearing, extrapolated to none, each with a search for lower electronic states, which tries other magnetic orders in r²SCAN only. PBEsol and RPBE use r²SCAN's structures, scaled evenly to their own mean volume of the two leads."}, "checks_and_errors": {"resistance": "This method missed its lab check. On sharp joins of 27 pairs of elemental metals, the main method differed from the resistances measured in cold, mostly sputtered multilayers by a factor of 1.8 on average, with 16 too high, and several off by over threefold. A magnet counted by a quarter of the sum of its two spins' resistances. Without the 4 pairs that mix most in those samples the mean factor was 1.6. Where two pairs' measurements differ by over 75%, it ordered them rightly 83% of the time. Through a layer of h-BN it was many orders of magnitude under the one measurement, whose transferred sheet may not have been in clean contact. We found no usable measurement for a conducting liner, a residue or a compound's join. As a second code, SIESTA with TBtrans repeated 88 of our smaller junctions in PBEsol, on the same structures and by the same formula. Of those, 53 had a liner or residue, and 81 were drawn at random. It gave no result on 2 more. It hadn't finished 2 more. Our DFT code's whole resistance differed from SIESTA's by a median 1.9%, and by at most 17%.", "adhesion": "Works of adhesion missed our lab check, on 12 similar pairs, nearly all with Cu. Clean cells at 0 K differed from the measurements, most of which were made hot, by 99% of their size on average (10 too high).", "our_tests_of_these_stacks": "In 12 stacks, longer leads with refined k-points moved the resistance by under 4%, but by 9% through graphene. In eight, denser k-points moved the work by under 1%. The other samples show how much the arrangement matters.", "limits": "Each arrangement is one small periodic patch. A small repeat has no widely spaced misfit dislocations, and fixes the crystals' orientation and strain."}, "layers_in_r²SCAN": {"lower Cu": {"crystal": "fcc", "surface_cells": 13, "principal_strains_in_the_plane_percent": [1.4, 1.4], "strain_along_the_normal_percent": -1.0}, "upper Ru": {"crystal": "hcp", "surface_cells": 12, "principal_strains_in_the_plane_percent": [-1.3, -1.3], "strain_along_the_normal_percent": 0.7, "least_angle_between_its_closest_rows_and_those_of_the_crystal_below_deg": 16}, "atoms_added_to_the_lower_and_the_upper_lead's_perfect_face": [0, 0]}, "resistance": {"by_method": {"r²SCAN": {"specific_resistance_fOhm_m2": 0.982, "conductance_per_fOhm_m2": 0.5809, "perfect_crystal's_ballistic_conductance_per_fOhm_m2": {"lower Cu": 1.11, "upper Ru": 1.73}, "percent_of_channels_reflected": {"lower Cu": 47.7, "upper Ru": 66.4}, "percent_that_must_reflect_for_want_of_a_channel_at_the_same_wavevector_of_this_cell": {"lower Cu": 0.0, "upper Ru": 36.0}, "change_in_the_resistance_on_every_other_k_point_percent": -1.1}, "PBEsol": {"specific_resistance_fOhm_m2": 0.975, "conductance_per_fOhm_m2": 0.5824, "perfect_crystal's_ballistic_conductance_per_fOhm_m2": {"lower Cu": 1.11, "upper Ru": 1.72}, "percent_of_channels_reflected": {"lower Cu": 47.5, "upper Ru": 66.1}, "percent_that_must_reflect_for_want_of_a_channel_at_the_same_wavevector_of_this_cell": {"lower Cu": 0.0, "upper Ru": 35.0}, "change_in_the_resistance_on_every_other_k_point_percent": -0.1}, "LAK": {"specific_resistance_fOhm_m2": 0.997, "conductance_per_fOhm_m2": 0.5766, "perfect_crystal's_ballistic_conductance_per_fOhm_m2": {"lower Cu": 1.11, "upper Ru": 1.74}, "percent_of_channels_reflected": {"lower Cu": 48.2, "upper Ru": 66.8}, "percent_that_must_reflect_for_want_of_a_channel_at_the_same_wavevector_of_this_cell": {"lower Cu": 0.0, "upper Ru": 36.0}, "change_in_the_resistance_on_every_other_k_point_percent": -1.5}}, "range_across_methods_as_percent_of_their_mean": 2.2, "what_it_adds_to_a_via_of_10_by_10_nm_in_r²SCAN_ohm": 9.82, "specific_resistance_if_the_join_scattered_every_electron_at_random_from_r²SCAN's_leads_fOhm_m2": 0.739}, "adhesion": {"lower Cu | upper Ru": {"work_of_adhesion_J_m2": {"r²SCAN": 2.51, "PBEsol": 2.67, "RPBE": 1.78}, "work_functions_of_the_parted_faces_in_r²SCAN_eV": {"lower half": 4.78, "upper half": 5.01}}}, "other_samples": [{"r²SCAN_energy_over_the_given_form_J_m2": 0.096, "r²SCAN_specific_resistance_fOhm_m2": 1.13}, {"r²SCAN_energy_over_the_given_form_J_m2": 0.137, "r²SCAN_specific_resistance_fOhm_m2": 1.05, "spin": "Unlike the given form's, its transmission has moments of up to 0.8 μB."}], "bonds_and_charges_in_r²SCAN": {"lower Cu | upper Ru": {"pairs_of_the_two_materials": {"Cu-Ru": {"shortest_A": 2.47, "within_3.32_A": {"per_nm2": 135.2, "mean_A": 2.7}}}, "atoms_at_the_interface": {"lower Cu": {"Cu": {"atoms": 13, "mean_bader_charge_e": 0.04}}, "upper Ru": {"Ru": {"atoms": 12, "mean_bader_charge_e": -0.07}}}}, "the leads' deeper relaxed planes": {"lower Cu": {"Cu": {"atoms": 26, "mean_bader_charge_e": 0.02}}, "upper Ru": {"Ru": {"atoms": 24, "mean_bader_charge_e": 0.0}}}, "net_bader_charge_e_per_nm2": {"lower Cu": 1.2, "upper Ru": -1.2}}, "structure": {"about": "The relaxed slab. Its first 26 atoms and its next 24 are perfect crystal, which the lower and the upper lead continue.", "cell_A": [[9.2419, 0.0, 0.0], [-4.621, 8.0038, 0.0], [0.0, 0.0, 33.0]], "atoms_A": [["Cu", 4.976, 4.104, 8.544], ["Cu", 4.266, 6.567, 8.544], ["Cu", 8.176, 1.026, 8.544], ["Cu", -1.777, 3.489, 8.544], ["Cu", -2.488, 5.952, 8.544], ["Cu", 1.422, 0.41, 8.544], ["Cu", 0.711, 2.873, 8.544], ["Cu", 0.0, 5.336, 8.544], ["Cu", -0.711, 7.799, 8.544], ["Cu", 3.199, 2.257, 8.544], ["Cu", 2.488, 4.72, 8.544], ["Cu", 1.777, 7.183, 8.544], ["Cu", 5.687, 1.642, 8.544], ["Cu", 3.91, 5.131, 6.5], ["Cu", 3.199, 7.593, 6.5], ["Cu", 7.109, 2.052, 6.5], ["Cu", 6.398, 4.515, 6.5], ["Cu", -3.555, 6.978, 6.5], ["Cu", 0.355, 1.437, 6.5], ["Cu", -0.355, 3.899, 6.5], ["Cu", -1.066, 6.362, 6.5], ["Cu", 2.844, 0.821, 6.5], ["Cu", 2.133, 3.284, 6.5], ["Cu", 1.422, 5.746, 6.5], ["Cu", 5.332, 0.205, 6.5], ["Cu", 4.621, 2.668, 6.5], ["Ru", 3.059, 1.656, 23.386], ["Ru", 5.37, 0.322, 23.386], ["Ru", 3.059, 6.992, 23.386], ["Ru", 5.37, 5.658, 23.386], ["Ru", -1.562, 4.324, 23.386], ["Ru", 0.749, 2.99, 23.386], ["Ru", 0.749, 0.322, 23.386], ["Ru", -1.562, 6.992, 23.386], ["Ru", 0.749, 5.658, 23.386], ["Ru", 3.059, 4.324, 23.386], ["Ru", 5.37, 2.99, 23.386], ["Ru", 7.68, 1.656, 23.386], ["Ru", 4.599, 1.656, 25.532], ["Ru", 6.91, 0.322, 25.532], ["Ru", 4.599, 6.992, 25.532], ["Ru", -2.332, 5.658, 25.532], ["Ru", -0.022, 4.324, 25.532], ["Ru", 2.289, 2.99, 25.532], ["Ru", 2.289, 0.322, 25.532], ["Ru", -0.022, 6.992, 25.532], ["Ru", 2.289, 5.658, 25.532], ["Ru", 4.599, 4.324, 25.532], ["Ru", 6.91, 2.99, 25.532], ["Ru", -0.022, 1.656, 25.532], ["Cu", 8.211, 1.034, 14.691], ["Cu", 6.912, 0.314, 16.971], ["Cu", -2.531, 6.015, 14.637], ["Cu", 1.339, 0.396, 14.665], ["Cu", 4.535, 4.326, 16.934], ["Cu", 0.033, 5.453, 14.689], ["Cu", -0.812, 7.769, 14.735], ["Cu", -2.321, 5.575, 16.963], ["Cu", 2.49, 4.631, 14.744], ["Cu", 2.279, 5.738, 16.92], ["Cu", 0.023, 6.94, 16.893], ["Cu", 4.987, 4.137, 14.597], ["Cu", 4.562, 1.643, 17.071], ["Cu", 7.109, 2.072, 12.647], ["Cu", 6.421, 4.532, 12.604], ["Cu", -3.615, 6.968, 12.632], ["Cu", 0.349, 1.451, 12.611], ["Cu", -0.316, 3.91, 12.601], ["Cu", -1.063, 6.361, 12.62], ["Cu", 2.817, 0.799, 12.643], ["Cu", 2.165, 3.24, 12.664], ["Cu", 1.445, 5.734, 12.628], ["Cu", 5.304, 0.202, 12.636], ["Cu", 4.643, 2.634, 12.651], ["Cu", 3.897, 5.1, 12.59], ["Cu", 3.195, 7.608, 12.596], ["Cu", 6.038, 3.076, 10.585], ["Cu", 5.326, 5.533, 10.574], ["Cu", -0.004, 0.003, 10.574], ["Cu", -0.72, 2.46, 10.579], ["Cu", -1.417, 4.922, 10.574], ["Cu", -2.144, 7.377, 10.594], ["Cu", 1.775, 1.84, 10.583], ["Cu", 1.086, 4.3, 10.582], ["Cu", 0.357, 6.763, 10.581], ["Cu", 4.254, 1.221, 10.592], ["Cu", 3.559, 3.671, 10.584], ["Cu", 2.842, 6.152, 10.572], ["Cu", 6.741, 0.622, 10.583], ["Ru", 4.105, 6.517, 14.812], ["Ru", -1.726, 3.579, 14.785], ["Ru", 4.729, 7.005, 16.987], ["Ru", 3.273, 2.183, 14.877], ["Ru", -0.085, 4.247, 16.943], ["Ru", 2.226, 2.997, 16.971], ["Ru", 2.337, 0.328, 17.001], ["Ru", 5.737, 1.616, 14.902], ["Ru", 1.773, 7.238, 14.731], ["Ru", 0.686, 2.898, 14.821], ["Ru", 6.882, 2.869, 17.003], ["Ru", 0.031, 1.632, 17.039], ["Ru", 3.068, 1.665, 19.129], ["Ru", 5.375, 0.296, 19.159], ["Ru", 3.066, 6.985, 19.118], ["Ru", 5.366, 5.638, 19.114], ["Ru", -1.573, 4.329, 19.117], ["Ru", 0.732, 2.997, 19.124], ["Ru", 0.772, 0.32, 19.133], ["Ru", -1.537, 6.979, 19.099], ["Ru", 0.749, 5.659, 19.11], ["Ru", 3.052, 4.33, 19.11], ["Ru", 5.36, 2.994, 19.145], ["Ru", 7.681, 1.63, 19.118], ["Ru", 4.603, 1.654, 21.234], ["Ru", 6.914, 0.315, 21.239], ["Ru", 4.602, 6.989, 21.243], ["Ru", -2.331, 5.657, 21.233], ["Ru", -0.024, 4.327, 21.242], ["Ru", 2.29, 2.994, 21.246], ["Ru", 2.295, 0.319, 21.261], ["Ru", -0.021, 6.986, 21.246], ["Ru", 2.29, 5.658, 21.245], ["Ru", 4.596, 4.325, 21.259], ["Ru", 6.911, 2.996, 21.257], ["Ru", -0.019, 1.652, 21.264]]}, "run_times": ["r²SCAN relaxation of a bulk crystal, in our DFT code, 2 runs (1 to 2 atoms): 5 to 7 s each on 8 vCPUs (AMD EPYC).", "r²SCAN relaxation of the bulk crystals on their common plane lattice, in our DFT code (1 atoms): 20 s on 8 vCPUs (AMD EPYC).", "search for the stack's forms with the learned potentials PET-MAD-XS and PET-MAD, 2 runs (125 atoms): 391 to 568 s each on 16 vCPUs (AMD EPYC).", "r²SCAN relaxation of the stack, in our DFT code, 9 runs (123 to 125 atoms): 19 to 91 s each on one H200.", "r²SCAN single point of a strained bulk crystal, in our DFT code (1 atoms): 28 s on 8 vCPUs (AMD EPYC).", "r²SCAN single point, in our DFT code, 4 runs (65 to 125 atoms): 26 to 102 s each on one H200.", "r²SCAN single point, in our DFT code (125 atoms): 127 s on one H100.", "r²SCAN relaxation of one of the parted halves, in our DFT code (65 atoms): 49 s on 16 vCPUs (AMD EPYC).", "PBEsol relaxation of a bulk crystal, in our DFT code, 2 runs (1 to 2 atoms): 5 to 10 s each on 8 vCPUs (AMD EPYC).", "PBEsol single point, in our DFT code (65 atoms): 238 s on 16 vCPUs (AMD EPYC).", "RPBE relaxation of a bulk crystal, in our DFT code, 2 runs (1 to 2 atoms): 5 to 7 s each on 8 vCPUs (AMD EPYC).", "RPBE single point, in our DFT code (65 atoms): 231 s on 16 vCPUs (AMD EPYC).", "r²SCAN relaxation of one of the parted halves, in our DFT code (60 atoms): 9 s on one H200.", "r²SCAN single point, in our DFT code (60 atoms): 907 s on 16 vCPUs (AMD EPYC).", "PBEsol single point, in our DFT code, 2 runs (60 to 125 atoms): 17 to 32 s each on one H200.", "RPBE single point, in our DFT code, 2 runs (60 to 125 atoms): 23 to 44 s each on one H200.", "r²SCAN transmission in our DFT code, 3 runs (262 atoms): 151 to 355 s each on one H200.", "PBEsol transmission in our DFT code (262 atoms): 126 s on one H200.", "LAK transmission in our DFT code (262 atoms): 172 s on one H200."]}